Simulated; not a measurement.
{"formula": "PrN", "space_group": "Fm-3m", "property": "lattice thermal conductivity", "of": {"temperature_K": 300}, "method": {"name": "harmonic phonons by finite displacements in r²SCAN", "program": "Our DFT code for the forces and phonopy 4.13 for the interpolation, with our own scripts for the force constants and sums", "known_error": "In our tests of r²SCAN, 11 of 136 crystals with a measured structure had an imaginary mode, and in 7 crystals whose lowest mode was at 20i to 73i cm⁻¹, VASP's lay within 9 cm⁻¹ of it."}, "notes": ["In our runs in r²SCAN the transverse optical mode of such rare-earth nitrides was soft, and imaginary in LaN, NdN and SmN, whose measured structures are cubic. Other calculations also find cubic LaN unstable at 0 K, but stable at 500 K (Chen et al., arXiv:2104.12879). So the real mode may be much stiffer at room temperature, and any value that rests on it is doubtful.", "The electrons are smeared by 0.15 eV, which weakens any anomaly that comes from the Fermi surface.", "In a metal an imaginary mode can depend on the functional: in our test on a compound without moments, one of about 70i cm⁻¹ in r²SCAN was a real 75 in PBEsol.", "The k-points can move a metal's low modes far: in our tests a denser mesh raised one by half in one metal, and made a large imaginary one real in another.", "Our tests of these vibrations against measurement had no crystal with a partly filled 4f shell in the core.", "The remaining notes are on the crystal's structure and ground state.", "Pr is calculated as trivalent, with its 4f electrons held in the core, so their moment and levels are left out. Its PAW file is pslibrary's, regenerated with an added f projector that was set by agreement with VASP."], "caution": "Some of these results are doubtful; see the notes after them.", "values": {"conductivity_W_per_m_K": null}, "structure": {"cell": {"a": 5.216}, "sites": [["Pr", "4a", 0, 0, 0], ["N", "4b", 0.5, 0.5, 0.5]], "relaxed_in": "r²SCAN", "starting_structure": "a measured one from the Crystallography Open Database"}, "ground_state": {"method": "r²SCAN", "program": "our DFT code", "energy_above_hull_meV_per_atom": 0, "magnetic_order_without_4f_moments": "none"}, "notes_on_the_results": {"notes": ["No conductivity was calculated, since the Boltzmann equation needs every phonon to be real.", "The imaginary modes weren't calculated again with more k-points, although too few can make one where the bands are steep.", "There are imaginary modes at 1 of the 8 wavevectors that were calculated. The lowest calculated mode is 142i cm⁻¹ at Γ. It has 91% of its kinetic energy on N. N moves furthest. So the crystal, as calculated, would distort at 0 K, unless zero-point motion prevents it. Heat can make such a structure stable, which harmonic phonons can't show.", "The remaining notes are on the crystal's structure and ground state.", "In r²SCAN, a gap as narrow as this crystal's is often half the real one, or less."]}, "run_times": {"this_property": ["Our DFT code, r²SCAN single point (2 atoms, 20×20×20 k-mesh): 9 s on 4 vCPUs (AMD EPYC).", "Our DFT code, r²SCAN single point, 11 runs: from 17 s (4 atoms, 4,000 k-points) to 53 s (8 atoms, 2,000 k-points) on 16 vCPUs (AMD EPYC), summing to 6.5 min.", "phonopy, phonon spectrum and thermal properties from given force constants (2 atoms): 1 s on 4 vCPUs (AMD EPYC).", "phonopy, phonon density of states from given force constants (2 atoms): 3 s on 4 vCPUs (AMD EPYC).", "Together these used 1.8 vCPU-hours."]}}